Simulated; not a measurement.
{"formula": "C18H16BrNO2", "space_group": "P-1", "property": "band gap", "method": {"name": "HSE06, without phonons or spin–orbit coupling, but for the values that name the coupling", "program": "dft", "known_error": ""}, "notes": ["Coordinates of k are in the reciprocal axes of the conventional cell."], "structure": {"cell": {"a": 4.597, "b": 11.519, "c": 15.169, "alpha": 67.42, "beta": 83.16, "gamma": 85.88}, "sites": [["C", "2i", 0.0174, 0.4146, 0.2291], ["C", "2i", 0.0191, 0.0339, 0.3434], ["C", "2i", 0.0494, 0.9824, 0.2002], ["C", "2i", 0.1572, 0.1117, 0.7507], ["C", "2i", 0.1386, 0.0573, 0.248], ["C", "2i", 0.1676, 0.0057, 0.1049], ["C", "2i", 0.1842, 0.0575, 0.6111], ["C", "2i", 0.2342, 0.5143, 0.7403], ["C", "2i", 0.2725, 0.1311, 0.6587], ["C", "2i", 0.2956, 0.6133, 0.324], ["C", "2i", 0.3385, 0.1537, 0.1976], ["C", "2i", 0.363, 0.4055, 0.8037], ["C", "2i", 0.3504, 0.5571, 0.6443], ["C", "2i", 0.3549, 0.7162, 0.9506], ["C", "2i", 0.3592, 0.1008, 0.0576], ["C", "2i", 0.4046, 0.6576, 0.228], ["C", "2i", 0.4176, 0.5044, 0.3886], ["C", "2i", 0.444, 0.1772, 0.1036], ["H", "2i", 0.0522, 0.5601, 0.9082], ["H", "2i", 0.0417, 0.6831, 0.7506], ["H", "2i", 0.0881, 0.0908, 0.3796], ["H", "2i", 0.1001, 0.9475, 0.0695], ["H", "2i", 0.1326, 0.5631, 0.0935], ["H", "2i", 0.1142, 0.6621, 0.3488], ["H", "2i", 0.207, 0.4136, 0.2665], ["H", "2i", 0.2262, 0.1677, 0.7876], ["H", "2i", 0.2804, 0.0731, 0.5387], ["H", "2i", 0.2812, 0.3681, 0.8791], ["H", "2i", 0.308, 0.4241, 0.1107], ["H", "2i", 0.3073, 0.7405, 0.1765], ["H", "2i", 0.3315, 0.4667, 0.4634], ["H", "2i", 0.4345, 0.2024, 0.6225], ["H", "2i", 0.413, 0.2094, 0.2338], ["H", "2i", 0.4454, 0.1205, 0.9839], ["O", "2i", 0.2078, 0.7152, 0.0259], ["O", "2i", 0.3521, 0.6295, 0.9177], ["N", "2i", 0.1059, 0.465, 0.1249], ["Br", "2i", 0.1877, 0.7054, 0.553]], "relaxed_in": "r²SCAN+rVV10", "starting_structure": "a measured one from the Crystallography Open Database"}, "values": {"band_gap_eV": 3.73, "gap_type": "direct", "valence_top_at": "zone-boundary point k = (0, 0.5, 0)", "conduction_bottom_at": "zone-boundary point k = (0, 0.5, 0)", "least_direct_gap_eV": 3.73, "band_gap_with_spin_orbit_eV": 3.73}, "ground_state": {"method": "r²SCAN+rVV10", "program": "dft", "energy_above_hull_meV_per_atom": 184, "band_gap_eV": 3.05, "magnetic_order": "none"}, "notes_on_the_results": {"notes": ["The valence bands are as high at Γ, to within 0.01 eV.", "The conduction bands are as low at the zone-boundary point k = (0, 0, 0.5), to within 0.01 eV.", "Spin–orbit coupling doesn't change the gap in r²SCAN on this structure, and so is taken not to change HSE06's."]}, "run_times": {"this_property": ["HSE06 single point with band energies (76 atoms, 12 k-points, bands at 6 k-points): 49 s on 32 vCPUs (Intel Xeon).", "r²SCAN single point, 2 runs (76 atoms): 8 s (16 k-points) and 21 s (60 k-points) on 16 vCPUs (AMD EPYC).", "r²SCAN single point with band energies, 3 runs (76 atoms, 16 k-points): from 10 s (bands at 15 k-points) to 39 s (bands at 95 k-points) on 16 vCPUs (AMD EPYC), summing to 71 s.", "r²SCAN+SOC single point with band energies (76 atoms, 16 k-points, with a search for the band edges over many further k-points): 21 s on 16 vCPUs (AMD EPYC).", "Together these used 58 vCPU-minutes.", "Of these, the runs added for a study of the band edges with spin–orbit coupling (methods run: r²SCAN, r²SCAN+SOC) used 32 vCPU-minutes.", "A calculation may also rest on runs that weren't added for it."]}}